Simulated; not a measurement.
{"series": "Core levels of the products of the adsorption of Si2H6 on Ru(0001)", "what_changes": "how the surface is ended", "about": "These values are gathered from the members' own records, and the series may have further members that aren't given here. A pair of members is compared in the methods that have both. The methods disagree on it if two put it in opposite orders, each by more than any stated margin, and it's otherwise too close to tell if one is within that margin. Signs are counted likewise. A percentage is null where the mean size is within the margin. Agreement between methods doesn't show that they're right.", "quantities": [{"quantity": "Si 2p3/2 binding energy from the Fermi level, in eV", "methods_and_checks": ["Plane-wave PAW DFT in VASP 6.6.1, as the difference of total energies with and without a core hole, corrected on a surface for the hole's periodic images. Each functional takes the same structure, which r²SCAN+rVV10 in our DFT code relaxed, mostly from a learned potential's proposal. Each element's binding energies are tied to one measured line, so the functionals' agreement on their size shows little, and it's their changes between members that test them. The runs have a frozen core, and on our test molecules r²SCAN's 2p shifts of Al, Si, P and S were on average 6 to 7% larger than all-electron PySCF's, by up to 0.6 eV, and some metals' were off by as large a share or more. A small shift whose initial- and final-state parts nearly cancel can be off by a larger one. A member with unlike atoms of an element gives the sort that its note names. Unless the quantity names an element, that atom can be of another element from one member to the next, as the one that binds comes first. Outside metals each face has its own zero, its vacuum level, so a change of binding energy between faces includes that of their potentials, and spectra wouldn't show it as it stands. Members can differ in their site and coverage, and their own records have the known errors."], "members": [{"member": "bare Ru(0001)", "note": "2p3/2 of Si in SiH, bonded to H, and to 3 Ru of the surface; its sort is unchecked against measurements", "r²SCAN": 99.37, "RPBE": 99.42, "PBEsol": 99.49}, {"member": "Ru(0001), with a quarter layer of O in hcp hollows (2×2)", "note": "2p3/2 of Si in SiH2, bonded to 2 H, and to O and 3 Ru of the surface; its sort is unchecked against measurements", "r²SCAN": 100.71, "RPBE": 100.69, "PBEsol": 100.69}], "agreement": {"margin": 0.1, "all methods": {"on_each_member's_sign": {"agree": 2, "disagree": 0}, "on_each_pair's_order": {"agree": 1, "disagree": 0}}, "RPBE against r²SCAN": {"on_each_member's_sign": {"agree": 2, "disagree": 0}, "on_each_pair's_order": {"agree": 1, "disagree": 0}, "mean_difference": 0.015, "mean_absolute_difference_as_percent_of_the_mean_size": 0.0, "mean_absolute_difference_in_changes_between_members_as_percent_of_their_mean_size": 5.2}, "PBEsol against r²SCAN": {"on_each_member's_sign": {"agree": 2, "disagree": 0}, "on_each_pair's_order": {"agree": 1, "disagree": 0}, "mean_difference": 0.05, "mean_absolute_difference_as_percent_of_the_mean_size": 0.1, "mean_absolute_difference_in_changes_between_members_as_percent_of_their_mean_size": 10.4}}}, {"quantity": "shift from free Si2H6's Si bonded to 3 H and Si, in eV", "methods_and_checks": ["Plane-wave PAW DFT in VASP 6.6.1, as the difference of total energies with and without a core hole, corrected on a surface for the hole's periodic images. Each functional takes the same structure, which r²SCAN+rVV10 in our DFT code relaxed, mostly from a learned potential's proposal. Each element's binding energies are tied to one measured line, so the functionals' agreement on their size shows little, and it's their changes between members that test them. The runs have a frozen core, and on our test molecules r²SCAN's 2p shifts of Al, Si, P and S were on average 6 to 7% larger than all-electron PySCF's, by up to 0.6 eV, and some metals' were off by as large a share or more. A small shift whose initial- and final-state parts nearly cancel can be off by a larger one. A member with unlike atoms of an element gives the sort that its note names. Unless the quantity names an element, that atom can be of another element from one member to the next, as the one that binds comes first. Outside metals each face has its own zero, its vacuum level, so a change of binding energy between faces includes that of their potentials, and spectra wouldn't show it as it stands. Members can differ in their site and coverage, and their own records have the known errors."], "members": [{"member": "bare Ru(0001)", "note": "2p3/2 of Si in SiH, bonded to H, and to 3 Ru of the surface; counted from free Si2H6's Si bonded to 3 H and Si; its sort is unchecked against measurements", "r²SCAN": -2.17, "RPBE": -2.29, "PBEsol": -1.96}, {"member": "Ru(0001), with a quarter layer of O in hcp hollows (2×2)", "note": "2p3/2 of Si in SiH2, bonded to 2 H, and to O and 3 Ru of the surface; counted from free Si2H6's Si bonded to 3 H and Si; its sort is unchecked against measurements", "r²SCAN": -0.66, "RPBE": -0.86, "PBEsol": -0.63}], "agreement": {"margin": 0.1, "all methods": {"on_each_member's_sign": {"agree": 2, "disagree": 0}, "on_each_pair's_order": {"agree": 1, "disagree": 0}}, "RPBE against r²SCAN": {"on_each_member's_sign": {"agree": 2, "disagree": 0}, "on_each_pair's_order": {"agree": 1, "disagree": 0}, "mean_difference": -0.16, "mean_absolute_difference_as_percent_of_the_mean_size": 11.3, "mean_absolute_difference_in_changes_between_members_as_percent_of_their_mean_size": 5.3}, "PBEsol against r²SCAN": {"on_each_member's_sign": {"agree": 2, "disagree": 0}, "on_each_pair's_order": {"agree": 1, "disagree": 0}, "mean_difference": 0.12, "mean_absolute_difference_as_percent_of_the_mean_size": 8.5, "mean_absolute_difference_in_changes_between_members_as_percent_of_their_mean_size": 11.9}}}, {"quantity": "shift from the substrate's own line, of a surface atom that the species has changed, in eV", "methods_and_checks": ["Plane-wave PAW DFT in VASP 6.6.1, as the difference of total energies with and without a core hole, corrected on a surface for the hole's periodic images. Each functional takes the same structure, which r²SCAN+rVV10 in our DFT code relaxed, mostly from a learned potential's proposal. Each element's binding energies are tied to one measured line, so the functionals' agreement on their size shows little, and it's their changes between members that test them. The runs have a frozen core, and on our test molecules r²SCAN's 2p shifts of Al, Si, P and S were on average 6 to 7% larger than all-electron PySCF's, by up to 0.6 eV, and some metals' were off by as large a share or more. A small shift whose initial- and final-state parts nearly cancel can be off by a larger one. A member with unlike atoms of an element gives the sort that its note names. Unless the quantity names an element, that atom can be of another element from one member to the next, as the one that binds comes first. Outside metals each face has its own zero, its vacuum level, so a change of binding energy between faces includes that of their potentials, and spectra wouldn't show it as it stands. Members can differ in their site and coverage, and their own records have the known errors."], "members": [{"member": "bare Ru(0001)", "note": "3d5/2 of surface Ru bonded to H and 9 Ru, and to Si of the species; its sort is unchecked against measurements", "r²SCAN": -0.37, "RPBE": -0.36, "PBEsol": -0.37}, {"member": "Ru(0001), with a quarter layer of O in hcp hollows (2×2)", "note": "3d5/2 of surface Ru bonded to H and 9 Ru, and to Si of the species; its sort is unchecked against measurements", "r²SCAN": -0.26, "RPBE": -0.24, "PBEsol": -0.26}], "agreement": {"margin": 0.1, "all methods": {"on_each_member's_sign": {"agree": 2, "disagree": 0}, "on_each_pair's_order": {"agree": 1, "disagree": 0}}, "RPBE against r²SCAN": {"on_each_member's_sign": {"agree": 2, "disagree": 0}, "on_each_pair's_order": {"agree": 1, "disagree": 0}, "mean_difference": 0.015, "mean_absolute_difference_as_percent_of_the_mean_size": 4.8, "mean_absolute_difference_in_changes_between_members_as_percent_of_their_mean_size": 9.1}, "PBEsol against r²SCAN": {"on_each_member's_sign": {"agree": 2, "disagree": 0}, "on_each_pair's_order": {"agree": 1, "disagree": 0}, "mean_difference": 0.0, "mean_absolute_difference_as_percent_of_the_mean_size": 0.0, "mean_absolute_difference_in_changes_between_members_as_percent_of_their_mean_size": 0.0}}}]}